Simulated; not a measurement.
{"formula": "YCo3C", "space_group": "Pm-3m", "property": "magnetic moments under pressure", "method": {"name": "r²SCAN, from cells of slightly less and more volume with the shape and atoms relaxed, at 0 K", "program": "dft", "known_error": "In our tests of r²SCAN on three strongly magnetic metals, the net moment's fall with pressure was within 12% of the measured one in two of them, but three times too small in YFe₂, and in 29 crystals whose d ln m/d ln V was 1 or more, another meta-GGA found no magnetic order in half, and typically differed by a factor of two in the rest."}, "notes": ["The remaining notes are on the crystal's structure and ground state.", "r²SCAN puts the magnetic metals Cr, Fe and Co too low in energy beside many of their compounds, so one that has been made can seem unstable, most of all where that element is among its competing phases.", "r²SCAN can give a metal moments that are too large, or that the real one lacks, and can choose the wrong order."], "structure": {"cell": {"a": 3.953}, "sites": [["Y", "1a", 0, 0, 0], ["Co", "3c", 0, 0.5, 0.5], ["C", "1b", 0.5, 0.5, 0.5]], "relaxed_in": "r²SCAN", "starting_structure": "a calculated one from the Alexandria database"}, "values": {"log_moment_slope_with_log_volume": 1.62, "hydrostatic_bulk_modulus_GPa": 156}, "ground_state": {"method": "r²SCAN", "program": "dft", "energy_above_hull_meV_per_atom": 192, "magnetic_order": "ferromagnetic"}, "notes_on_the_results": {"notes": ["With 2% less and more volume (steps of 0.02 in ln V), and the shape and atoms relaxed, in the same magnetic order, the pressure changes by +3.20 and −3.03 GPa, which is a bulk modulus of 156 GPa.", "The integral of the spin density's size, which is 1.06 μB per atom, changes by −3.45% when squeezed and by +3.01% when stretched, so d ln m/d ln V is 1.62. The net moment changes by −0.110 and +0.087 μB per formula unit."]}, "run_times": {"this_property": ["r²SCAN relaxation in a fixed cell, 3 runs (5 atoms, 1,458 k-points, spin-polarised, 1 step): 12 to 13 s each on 4 vCPUs (Intel Xeon), summing to 38 s."]}}